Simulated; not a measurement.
{"material": "amorphous B₀.₈Ti₀.₂O₁.₁₆N₀.₂₉ on GaN", "family": "amorphous insulators on GaN and silicon carbide", "design": {"channel": "GaN", "host": "B", "guest": "Ti", "share": 0.2, "nitrogen": 0.2}, "what": "one periodic stack of amorphous B₀.₈Ti₀.₂O₁.₁₆N₀.₂₉ and GaN(0001), with two interfaces", "formula": "Ga120Ti11B44H18N138O70", "method": "Quenched from the melt with the learned potential PET-MAD, and partly relaxed in r²SCAN with the channel's inner planes held. The barriers use this stack's line-up, HSE06 edges for the channel, and dielectric-dependent PBE0 edges for the vibrating glass. The channel is two mirrored halves, whose backs are capped with hydrogen and face each other across a gap.", "check_against_measurements": {"summary": "Barriers for holes were compared with 18 photoemission values from three groups, mostly of simple oxides on GaN. A change of insulator within one group's values was 0.63 eV off, against 1.03 eV for predicting no change, but among the metal oxides alone it was hardly better than predicting no change. Barriers for electrons failed the same check (1.6 eV off, no better than no change), and oxynitrides, the interface's own dipole and the other properties are unchecked.", "properties": {"barrier for holes": {"bar": "missed, with an error in a change of 0.63 eV, where 0.5 was allowed and predicting no change gives 1.03", "least_change_taken_as_resolved": "0.65 eV"}}, "failed": {"barrier for electrons": "an error in a change of 1.63 eV, against a bar of 0.50 and 1.60 for predicting no change"}}, "known_limit": "Against 12 measured cases on GaN and SiC, ten of this method's conduction edges were within about 0.8 eV, as often high as low. MgO's was about 3 eV too low, and that of an oxide of Al and Ti 1.5 eV too high. So a change in the barrier for electrons between insulators was no better than predicting none.", "caveats": ["By our own rule, a cell is partly crystallised if its cations' strongest Bragg peak is over half a perfect crystal's. Glassy ones have 0.15 to 0.4 of it, and some lie between.", "The hybrid's gaps of these glasses can miss those of real films by about 2 eV either way. Silica's is 9.9 eV against a measured 8.9 (Afanas'ev and Stesmans, 2000), and MgO's barriers on GaN are 2.3 eV for holes and 0.1 for electrons, against a measured 1.2 and 2.8 (Supardan and colleagues, 2019)."], "quench_ps": 13.8, "partly_crystallised": false, "strongest_bragg_peak_of_the_cations": 0.131, "barriers_ev": {"electrons": 1.847, "holes": 0.92}, "r2scan_gap_at_one_k_point_ev": 1.903, "largest_force_left_ev_angstrom": 0.125, "structure_from_learned_potential": {"lattice_angstrom": [[9.567, 5.524, 0.0], [-9.567, 5.524, 0.0], [0.0, 0.0, 47.771]], "sites_fractional": [["Ga", 0.0062, 0.5003, 0.584], ["Ga", 0.1611, 0.8195, 0.588], ["Ga", 0.0062, 0.9941, 0.5854], ["Ga", 0.1629, 0.3298, 0.5851], ["Ga", 0.3403, 0.665, 0.5896], ["Ga", 0.3271, 0.1707, 0.5891], ["Ga", 0.5026, 0.5021, 0.5842], ["Ga", 0.6746, 0.8365, 0.5853], ["Ga", 0.489, 0.9932, 0.588], ["Ga", 0.6554, 0.3203, 0.5898], ["Ga", 0.8327, 0.6673, 0.5859], ["Ga", 0.834, 0.1627, 0.5857], ["N", 0.1766, 0.6646, 0.5731], ["N", 0.3243, 0.9997, 0.5754], ["N", 0.163, 0.1644, 0.5725], ["N", 0.3331, 0.4988, 0.5735], ["N", 0.5038, 0.8318, 0.5745], ["N", 0.4976, 0.331, 0.5744], ["N", 0.6695, 0.6687, 0.5723], ["N", 0.8417, 0.9996, 0.5727], ["N", 0.6614, 0.1591, 0.5748], ["N", 0.8286, 0.4928, 0.577], ["N", 0.0005, 0.8278, 0.5721], ["N", 0.996, 0.3302, 0.5725], ["Ga", 0.1695, 0.6679, 0.5326], ["Ga", 0.3315, 0.0002, 0.5339], ["Ga", 0.1666, 0.1662, 0.5323], ["Ga", 0.3332, 0.501, 0.5328], ["Ga", 0.4999, 0.8328, 0.5333], ["Ga", 0.4992, 0.332, 0.5332], ["Ga", 0.6674, 0.6676, 0.5319], ["Ga", 0.8349, 1.0, 0.5322], ["Ga", 0.6653, 0.1653, 0.5334], ["Ga", 0.8316, 0.4984, 0.5335], ["Ga", 0.0007, 0.8331, 0.5322], ["Ga", 0.9996, 0.3324, 0.532], ["N", 0.0, 0.5, 0.5196], ["N", 0.1667, 0.8333, 0.5196], ["N", 0.0, 0.0, 0.5196], ["N", 0.1667, 0.3333, 0.5196], ["N", 0.3333, 0.6667, 0.5196], ["N", 0.3333, 0.1667, 0.5196], ["N", 0.5, 0.5, 0.5196], ["N", 0.6667, 0.8333, 0.5196], ["N", 0.5, 0.0, 0.5196], ["N", 0.6667, 0.3333, 0.5196], ["N", 0.8333, 0.6667, 0.5196], ["N", 0.8333, 0.1667, 0.5196], ["Ga", 0.0, 0.5, 0.4786], ["Ga", 0.1667, 0.8333, 0.4786], ["Ga", 0.0, 0.0, 0.4786], ["Ga", 0.1667, 0.3333, 0.4786], ["Ga", 0.3333, 0.6667, 0.4786], ["Ga", 0.3333, 0.1667, 0.4786], ["Ga", 0.5, 0.5, 0.4786], ["Ga", 0.6667, 0.8333, 0.4786], ["Ga", 0.5, 0.0, 0.4786], ["Ga", 0.6667, 0.3333, 0.4786], ["Ga", 0.8333, 0.6667, 0.4786], ["Ga", 0.8333, 0.1667, 0.4786], ["N", 0.1667, 0.6667, 0.4652], ["N", 0.3333, 1.0, 0.4652], ["N", 0.1667, 0.1667, 0.4652], ["N", 0.3333, 0.5, 0.4652], ["N", 0.5, 0.8333, 0.4652], ["N", 0.5, 0.3333, 0.4652], ["N", 0.6667, 0.6667, 0.4652], ["N", 0.8333, 1.0, 0.4652], ["N", 0.6667, 0.1667, 0.4652], ["N", 0.8333, 0.5, 0.4652], ["N", 0.0, 0.8333, 0.4652], ["N", 1.0, 0.3333, 0.4652], ["Ga", 0.1667, 0.6667, 0.4242], ["Ga", 0.3333, 1.0, 0.4242], ["Ga", 0.1667, 0.1667, 0.4242], ["Ga", 0.3333, 0.5, 0.4242], ["Ga", 0.5, 0.8333, 0.4242], ["Ga", 0.5, 0.3333, 0.4242], ["Ga", 0.6667, 0.6667, 0.4242], ["Ga", 0.8333, 1.0, 0.4242], ["Ga", 0.6667, 0.1667, 0.4242], ["Ga", 0.8333, 0.5, 0.4242], ["Ga", 0.0, 0.8333, 0.4242], ["Ga", 1.0, 0.3333, 0.4242], ["N", 0.0, 0.5, 0.4108], ["N", 0.1667, 0.8333, 0.4108], ["N", 0.0, 0.0, 0.4108], ["N", 0.1667, 0.3333, 0.4108], ["N", 0.3333, 0.6667, 0.4108], ["N", 0.3333, 0.1667, 0.4108], ["N", 0.5, 0.5, 0.4108], ["N", 0.6667, 0.8333, 0.4108], ["N", 0.5, 0.0, 0.4108], ["N", 0.6667, 0.3333, 0.4108], ["N", 0.8333, 0.6667, 0.4108], ["N", 0.8333, 0.1667, 0.4108], ["Ga", 0.0, 0.5, 0.3699], ["Ga", 0.1667, 0.8333, 0.3699], ["Ga", 0.0, 0.0, 0.3699], ["Ga", 0.1667, 0.3333, 0.3699], ["Ga", 0.3333, 0.6667, 0.3699], ["Ga", 0.3333, 0.1667, 0.3699], ["Ga", 0.5, 0.5, 0.3699], ["Ga", 0.6667, 0.8333, 0.3699], ["Ga", 0.5, 0.0, 0.3699], ["Ga", 0.6667, 0.3333, 0.3699], ["Ga", 0.8333, 0.6667, 0.3699], ["Ga", 0.8333, 0.1667, 0.3699], ["N", 0.1667, 0.6667, 0.3565], ["N", 0.3333, 1.0, 0.3565], ["N", 0.1667, 0.1667, 0.3565], ["N", 0.3333, 0.5, 0.3565], ["N", 0.5, 0.8333, 0.3565], ["N", 0.5, 0.3333, 0.3565], ["N", 0.6667, 0.6667, 0.3565], ["N", 0.8333, 1.0, 0.3565], ["N", 0.6667, 0.1667, 0.3565], ["N", 0.8333, 0.5, 0.3565], ["N", 0.0, 0.8333, 0.3565], ["N", 1.0, 0.3333, 0.3565], ["H", 0.3333, 1.0, 0.3351], ["H", 0.1667, 0.1667, 0.3351], ["H", 0.3333, 0.5, 0.3351], ["H", 0.5, 0.8333, 0.3351], ["H", 0.6667, 0.6667, 0.3351], ["H", 0.6667, 0.1667, 0.3351], ["H", 0.8333, 0.5, 0.3351], ["H", 0.0, 0.8333, 0.3351], ["H", 1.0, 0.3333, 0.3351], ["Ga", 0.0013, 0.5015, 0.0003], ["Ga", 0.1736, 0.8385, 0.997], ["Ga", 0.9996, 0.0006, 0.0071], ["Ga", 0.1698, 0.3314, 0.9989], ["Ga", 0.3347, 0.6678, 0.9974], ["Ga", 0.3344, 0.1663, 0.0028], ["Ga", 0.503, 0.5029, 0.9998], ["Ga", 0.6678, 0.8307, 0.9987], ["Ga", 0.501, 0.0042, 0.9992], ["Ga", 0.6636, 0.3282, 0.9983], ["Ga", 0.829, 0.6639, 0.0067], ["Ga", 0.8349, 0.1706, 0.0001], ["N", 0.167, 0.6706, 0.0124], ["N", 0.3329, 0.9991, 0.0145], ["N", 0.1657, 0.1655, 0.0154], ["N", 0.3335, 0.4997, 0.0125], ["N", 0.5025, 0.8357, 0.0117], ["N", 0.5014, 0.3354, 0.0134], ["N", 0.6668, 0.6678, 0.0157], ["N", 0.8321, 0.9998, 0.0133], ["N", 0.6684, 0.1671, 0.014], ["N", 0.8299, 0.4967, 0.0132], ["N", 0.0007, 0.8317, 0.0123], ["N", 0.0047, 0.3352, 0.0128], ["Ga", 0.1677, 0.6678, 0.0534], ["Ga", 0.3336, 0.9993, 0.0545], ["Ga", 0.1682, 0.1687, 0.0558], ["Ga", 0.3333, 0.5004, 0.0535], ["Ga", 0.4997, 0.8336, 0.0531], ["Ga", 0.5013, 0.3346, 0.0541], ["Ga", 0.6649, 0.6667, 0.0557], ["Ga", 0.8308, 0.9997, 0.0548], ["Ga", 0.6662, 0.1664, 0.0542], ["Ga", 0.8324, 0.4971, 0.0547], ["Ga", 0.0022, 0.833, 0.0553], ["Ga", 0.0011, 0.3334, 0.0539], ["N", 0.0, 0.5, 0.0678], ["N", 0.1667, 0.8333, 0.0678], ["N", 0.0, 0.0, 0.0678], ["N", 0.1667, 0.3333, 0.0678], ["N", 0.3333, 0.6667, 0.0678], ["N", 0.3333, 0.1667, 0.0678], ["N", 0.5, 0.5, 0.0678], ["N", 0.6667, 0.8333, 0.0678], ["N", 0.5, 0.0, 0.0678], ["N", 0.6667, 0.3333, 0.0678], ["N", 0.8333, 0.6667, 0.0678], ["N", 0.8333, 0.1667, 0.0678], ["Ga", 0.0, 0.5, 0.1087], ["Ga", 0.1667, 0.8333, 0.1087], ["Ga", 0.0, 0.0, 0.1087], ["Ga", 0.1667, 0.3333, 0.1087], ["Ga", 0.3333, 0.6667, 0.1087], ["Ga", 0.3333, 0.1667, 0.1087], ["Ga", 0.5, 0.5, 0.1087], ["Ga", 0.6667, 0.8333, 0.1087], ["Ga", 0.5, 0.0, 0.1087], ["Ga", 0.6667, 0.3333, 0.1087], ["Ga", 0.8333, 0.6667, 0.1087], ["Ga", 0.8333, 0.1667, 0.1087], ["N", 0.1667, 0.6667, 0.1221], ["N", 0.3333, 1.0, 0.1221], ["N", 0.1667, 0.1667, 0.1221], ["N", 0.3333, 0.5, 0.1221], ["N", 0.5, 0.8333, 0.1221], ["N", 0.5, 0.3333, 0.1221], ["N", 0.6667, 0.6667, 0.1221], ["N", 0.8333, 1.0, 0.1221], ["N", 0.6667, 0.1667, 0.1221], ["N", 0.8333, 0.5, 0.1221], ["N", 0.0, 0.8333, 0.1221], ["N", 1.0, 0.3333, 0.1221], ["Ga", 0.1667, 0.6667, 0.1631], ["Ga", 0.3333, 1.0, 0.1631], ["Ga", 0.1667, 0.1667, 0.1631], ["Ga", 0.3333, 0.5, 0.1631], ["Ga", 0.5, 0.8333, 0.1631], ["Ga", 0.5, 0.3333, 0.1631], ["Ga", 0.6667, 0.6667, 0.1631], ["Ga", 0.8333, 1.0, 0.1631], ["Ga", 0.6667, 0.1667, 0.1631], ["Ga", 0.8333, 0.5, 0.1631], ["Ga", 0.0, 0.8333, 0.1631], ["Ga", 1.0, 0.3333, 0.1631], ["N", 0.0, 0.5, 0.1765], ["N", 0.1667, 0.8333, 0.1765], ["N", 0.0, 0.0, 0.1765], ["N", 0.1667, 0.3333, 0.1765], ["N", 0.3333, 0.6667, 0.1765], ["N", 0.3333, 0.1667, 0.1765], ["N", 0.5, 0.5, 0.1765], ["N", 0.6667, 0.8333, 0.1765], ["N", 0.5, 0.0, 0.1765], ["N", 0.6667, 0.3333, 0.1765], ["N", 0.8333, 0.6667, 0.1765], ["N", 0.8333, 0.1667, 0.1765], ["Ga", 0.0, 0.5, 0.2175], ["Ga", 0.1667, 0.8333, 0.2175], ["Ga", 0.0, 0.0, 0.2175], ["Ga", 0.1667, 0.3333, 0.2175], ["Ga", 0.3333, 0.6667, 0.2175], ["Ga", 0.3333, 0.1667, 0.2175], ["Ga", 0.5, 0.5, 0.2175], ["Ga", 0.6667, 0.8333, 0.2175], ["Ga", 0.5, 0.0, 0.2175], ["Ga", 0.6667, 0.3333, 0.2175], ["Ga", 0.8333, 0.6667, 0.2175], ["Ga", 0.8333, 0.1667, 0.2175], ["N", 0.1667, 0.6667, 0.2309], ["N", 0.3333, 1.0, 0.2309], ["N", 0.1667, 0.1667, 0.2309], ["N", 0.3333, 0.5, 0.2309], ["N", 0.5, 0.8333, 0.2309], ["N", 0.5, 0.3333, 0.2309], ["N", 0.6667, 0.6667, 0.2309], ["N", 0.8333, 1.0, 0.2309], ["N", 0.6667, 0.1667, 0.2309], ["N", 0.8333, 0.5, 0.2309], ["N", 0.0, 0.8333, 0.2309], ["N", 1.0, 0.3333, 0.2309], ["H", 0.3333, 1.0, 0.2522], ["H", 0.1667, 0.1667, 0.2522], ["H", 0.3333, 0.5, 0.2522], ["H", 0.5, 0.8333, 0.2522], ["H", 0.6667, 0.6667, 0.2522], ["H", 0.6667, 0.1667, 0.2522], ["H", 0.8333, 0.5, 0.2522], ["H", 0.0, 0.8333, 0.2522], ["H", 1.0, 0.3333, 0.2522], ["O", 0.9108, 0.6989, 0.8584], ["B", 0.9071, 0.8115, 0.8706], ["O", 0.2131, 0.239, 0.8716], ["O", 0.1632, 0.2805, 0.9617], ["B", 0.2251, 0.6112, 0.9418], ["O", 0.3031, 0.1659, 0.9651], ["B", 0.6169, 0.666, 0.9502], ["N", 0.012, 0.5766, 0.6658], ["N", 0.8946, 0.1498, 0.768], ["B", 0.2656, 0.4564, 0.7249], ["O", 0.467, 0.1635, 0.9253], ["B", 0.3511, 0.0001, 0.6707], ["O", 0.8336, 0.1428, 0.6238], ["O", 0.0024, 0.4058, 0.7857], ["O", 0.8094, 0.5491, 0.6897], ["N", 0.2823, 0.1857, 0.6278], ["B", 0.8106, 0.3075, 0.7096], ["O", 0.5446, 0.54, 0.9632], ["O", 0.9457, 0.1053, 0.8968], ["B", 0.8097, 0.0758, 0.8944], ["N", 0.366, 0.6801, 0.8801], ["B", 0.0998, 0.6804, 0.764], ["O", 0.5962, 0.4644, 0.7148], ["Ti", 0.2909, 0.0165, 0.9343], ["O", 0.841, 0.7308, 0.6234], ["B", 0.5733, 0.1632, 0.6982], ["B", 0.9479, 0.0014, 0.6945], ["B", 0.0818, 0.903, 0.6766], ["O", 0.4039, 0.909, 0.6217], ["B", 0.3679, 0.7828, 0.8954], ["N", 0.3306, 0.8704, 0.9059], ["O", 0.3823, 0.4427, 0.7256], ["B", 0.7509, 0.082, 0.8447], ["B", 0.2936, 0.3125, 0.8036], ["O", 0.1429, 0.6066, 0.7454], ["B", 0.4671, 0.2641, 0.7811], ["O", 0.2857, 0.5805, 0.7126], ["O", 0.5395, 0.5484, 0.6217], ["O", 0.9653, 0.4894, 0.9632], ["O", 0.153, 0.7591, 0.8687], ["O", 0.3994, 0.7356, 0.7792], ["B", 0.0109, 0.4582, 0.6785], ["B", 0.9843, 0.789, 0.6337], ["N", 0.9854, 0.6905, 0.7559], ["O", 0.3359, 0.9386, 0.8168], ["O", 0.5567, 0.7531, 0.6647], ["O", 0.5849, 0.2443, 0.6253], ["O", 0.0579, 0.9755, 0.6968], ["B", 0.2639, 0.6666, 0.7298], ["N", 0.3268, 0.6649, 0.9591], ["O", 0.5939, 0.6932, 0.874], ["B", 0.7035, 0.7886, 0.7401], ["B", 0.7338, 0.02, 0.634], ["B", 0.5221, 0.5314, 0.7251], ["O", 0.5988, 0.3806, 0.6657], ["Ti", 0.1893, 0.5879, 0.8543], ["Ti", 0.6961, 0.0749, 0.7477], ["O", 0.0619, 0.9537, 0.6249], ["Ti", 0.0901, 0.0809, 0.8892], ["B", 0.2523, 0.3755, 0.8684], ["B", 0.0568, 0.6113, 0.6371], ["O", 0.8195, 0.7845, 0.8929], ["B", 0.4391, 0.8475, 0.7605], ["N", 0.3757, 0.8139, 0.7327], ["B", 0.5383, 0.1748, 0.9496], ["O", 0.7326, 0.0238, 0.8704], ["O", 0.6155, 0.6594, 0.9213], ["N", 0.8355, 0.8125, 0.7502], ["O", 0.9468, 0.0927, 0.7131], ["B", 0.2122, 0.1994, 0.9516], ["O", 0.6324, 0.0052, 0.6516], ["O", 0.3294, 0.3828, 0.6606], ["O", 0.8203, 0.1474, 0.963], ["N", 0.1616, 0.3342, 0.6243], ["O", 0.1745, 0.1239, 0.927], ["O", 0.6909, 0.7947, 0.9626], ["O", 0.0728, 0.3935, 0.6654], ["B", 0.5587, 0.2619, 0.6518], ["O", 0.7459, 0.0952, 0.9166], ["O", 0.9964, 0.943, 0.8622], ["O", 0.1735, 0.95, 0.8983], ["O", 0.6345, 0.0499, 0.8293], ["O", 0.6405, 0.2954, 0.9607], ["O", 0.3913, 0.475, 0.8703], ["O", 0.7238, 0.8899, 0.6241], ["B", 0.9255, 0.6335, 0.6754], ["O", 0.1438, 0.3612, 0.7361], ["B", 0.1932, 0.0484, 0.6382], ["O", 0.8805, 0.1698, 0.8341], ["O", 0.5158, 0.2182, 0.7174], ["O", 0.4823, 0.1318, 0.6702], ["B", 0.666, 0.4982, 0.6833], ["O", 0.5579, 0.234, 0.798], ["O", 0.9143, 0.3239, 0.9265], ["O", 0.2762, 0.6283, 0.8207], ["N", 0.1848, 0.7397, 0.7886], ["N", 0.2188, 0.9827, 0.6621], ["O", 0.5854, 0.6665, 0.7331], ["O", 0.1556, 0.4157, 0.8622], ["B", 0.5507, 0.336, 0.731], ["Ti", 0.9396, 0.0275, 0.7487], ["B", 0.6779, 0.7128, 0.8968], ["O", 0.6401, 0.6052, 0.6734], ["O", 0.1833, 0.8823, 0.9598], ["B", 0.2568, 0.2975, 0.6382], ["O", 0.4197, 0.3442, 0.7993], ["O", 0.1183, 0.5436, 0.9245], ["O", 0.0709, 0.503, 0.6229], ["O", 0.0109, 0.5562, 0.8467], ["B", 0.2164, 0.8607, 0.89], ["N", 0.9625, 0.776, 0.6656], ["O", 0.9507, 0.4058, 0.7043], ["B", 0.2199, 0.8741, 0.8], ["O", 0.3456, 0.134, 0.7716], ["O", 0.7058, 0.9137, 0.7373], ["N", 0.7847, 0.2686, 0.7384], ["Ti", 0.9888, 0.2502, 0.8038], ["Ti", 0.5161, 0.0616, 0.8054], ["Ti", 0.7454, 0.779, 0.6548], ["N", 0.1628, 0.2751, 0.8072], ["B", 0.4519, 0.6155, 0.8755], ["B", 0.908, 0.7444, 0.7536], ["B", 0.2062, 0.0534, 0.7746], ["B", 0.2876, 0.6981, 0.7967], ["Ti", 0.4524, 0.5653, 0.6503], ["O", 0.7141, 0.2501, 0.6892], ["O", 0.5576, 0.0336, 0.7118], ["O", 0.1121, 0.07, 0.7585], ["Ti", 0.4572, 0.846, 0.6512], ["O", 0.8435, 0.9355, 0.6753], ["O", 0.5425, 0.3568, 0.7581], ["N", 0.5379, 0.9872, 0.7697], ["Ti", 0.9801, 0.3512, 0.75], ["N", 0.3618, 0.8836, 0.6822], ["O", 0.4765, 0.0435, 0.9628], ["O", 0.3623, 0.6543, 0.63], ["B", 0.4309, 0.9081, 0.7092], ["B", 0.9932, 0.4478, 0.9391], ["B", 0.0156, 0.6718, 0.8576], ["O", 0.1471, 0.9382, 0.7918], ["B", 0.8276, 0.1912, 0.9369], ["B", 0.1029, 0.4063, 0.6376], ["N", 0.0633, 0.7237, 0.6219]]}, "structure_after_r2scan": {"lattice_angstrom": [[9.567, 5.524, 0.0], [-9.567, 5.524, 0.0], [0.0, 0.0, 47.771]], "sites_fractional": [["Ga", 0.0065, 0.5025, 0.5847], ["Ga", 0.1612, 0.8218, 0.5882], ["Ga", 0.0078, 0.9966, 0.586], ["Ga", 0.1634, 0.3318, 0.5859], ["Ga", 0.3408, 0.6667, 0.5901], ["Ga", 0.3285, 0.1736, 0.5894], ["Ga", 0.5036, 0.5046, 0.5847], ["Ga", 0.6751, 0.8393, 0.586], ["Ga", 0.4897, 0.9954, 0.5881], ["Ga", 0.6565, 0.3226, 0.5902], ["Ga", 0.8338, 0.6706, 0.5866], ["Ga", 0.8346, 0.1647, 0.5861], ["N", 0.1767, 0.6662, 0.5733], ["N", 0.3244, 0.0013, 0.5755], ["N", 0.1639, 0.1671, 0.5727], ["N", 0.3339, 0.5007, 0.5736], ["N", 0.5039, 0.8334, 0.5746], ["N", 0.499, 0.3335, 0.5744], ["N", 0.6707, 0.6716, 0.5725], ["N", 0.8427, 0.0018, 0.573], ["N", 0.662, 0.1611, 0.5748], ["N", 0.8297, 0.4957, 0.5771], ["N", 0.001, 0.8301, 0.5721], ["N", 0.9968, 0.3327, 0.5728], ["Ga", 0.1697, 0.668, 0.5329], ["Ga", 0.3314, 0.0004, 0.5341], ["Ga", 0.1665, 0.1665, 0.5326], ["Ga", 0.3332, 0.5011, 0.5331], ["Ga", 0.4999, 0.8328, 0.5335], ["Ga", 0.4994, 0.3324, 0.5334], ["Ga", 0.6676, 0.668, 0.5322], ["Ga", 0.8351, 0.0002, 0.5326], ["Ga", 0.6653, 0.1656, 0.5337], ["Ga", 0.8317, 0.4988, 0.5339], ["Ga", 0.0006, 0.8333, 0.5323], ["Ga", 0.9996, 0.3327, 0.5324], ["N", 0.0, 0.5, 0.5196], ["N", 0.1667, 0.8333, 0.5196], ["N", 0.0, 0.0, 0.5196], ["N", 0.1667, 0.3333, 0.5196], ["N", 0.3333, 0.6667, 0.5196], ["N", 0.3333, 0.1667, 0.5196], ["N", 0.5, 0.5, 0.5196], ["N", 0.6667, 0.8333, 0.5196], ["N", 0.5, 0.0, 0.5196], ["N", 0.6667, 0.3333, 0.5196], ["N", 0.8333, 0.6667, 0.5196], ["N", 0.8333, 0.1667, 0.5196], ["Ga", 0.0, 0.5, 0.4786], ["Ga", 0.1667, 0.8333, 0.4786], ["Ga", 0.0, 0.0, 0.4786], ["Ga", 0.1667, 0.3333, 0.4786], ["Ga", 0.3333, 0.6667, 0.4786], ["Ga", 0.3333, 0.1667, 0.4786], ["Ga", 0.5, 0.5, 0.4786], ["Ga", 0.6667, 0.8333, 0.4786], ["Ga", 0.5, 0.0, 0.4786], ["Ga", 0.6667, 0.3333, 0.4786], ["Ga", 0.8333, 0.6667, 0.4786], ["Ga", 0.8333, 0.1667, 0.4786], ["N", 0.1667, 0.6667, 0.4652], ["N", 0.3333, 1.0, 0.4652], ["N", 0.1667, 0.1667, 0.4652], ["N", 0.3333, 0.5, 0.4652], ["N", 0.5, 0.8333, 0.4652], ["N", 0.5, 0.3333, 0.4652], ["N", 0.6667, 0.6667, 0.4652], ["N", 0.8333, 1.0, 0.4652], ["N", 0.6667, 0.1667, 0.4652], ["N", 0.8333, 0.5, 0.4652], ["N", 0.0, 0.8333, 0.4652], ["N", 1.0, 0.3333, 0.4652], ["Ga", 0.1667, 0.6667, 0.4242], ["Ga", 0.3333, 1.0, 0.4242], ["Ga", 0.1667, 0.1667, 0.4242], ["Ga", 0.3333, 0.5, 0.4242], ["Ga", 0.5, 0.8333, 0.4242], ["Ga", 0.5, 0.3333, 0.4242], ["Ga", 0.6667, 0.6667, 0.4242], ["Ga", 0.8333, 1.0, 0.4242], ["Ga", 0.6667, 0.1667, 0.4242], ["Ga", 0.8333, 0.5, 0.4242], ["Ga", 0.0, 0.8333, 0.4242], ["Ga", 1.0, 0.3333, 0.4242], ["N", 0.0, 0.5, 0.4108], ["N", 0.1667, 0.8333, 0.4108], ["N", 0.0, 0.0, 0.4108], ["N", 0.1667, 0.3333, 0.4108], ["N", 0.3333, 0.6667, 0.4108], ["N", 0.3333, 0.1667, 0.4108], ["N", 0.5, 0.5, 0.4108], ["N", 0.6667, 0.8333, 0.4108], ["N", 0.5, 0.0, 0.4108], ["N", 0.6667, 0.3333, 0.4108], ["N", 0.8333, 0.6667, 0.4108], ["N", 0.8333, 0.1667, 0.4108], ["Ga", 0.0, 0.5, 0.3699], ["Ga", 0.1667, 0.8333, 0.3699], ["Ga", 0.0, 0.0, 0.3699], ["Ga", 0.1667, 0.3333, 0.3699], ["Ga", 0.3333, 0.6667, 0.3699], ["Ga", 0.3333, 0.1667, 0.3699], ["Ga", 0.5, 0.5, 0.3699], ["Ga", 0.6667, 0.8333, 0.3699], ["Ga", 0.5, 0.0, 0.3699], ["Ga", 0.6667, 0.3333, 0.3699], ["Ga", 0.8333, 0.6667, 0.3699], ["Ga", 0.8333, 0.1667, 0.3699], ["N", 0.1667, 0.6667, 0.3565], ["N", 0.3333, 1.0, 0.3565], ["N", 0.1667, 0.1667, 0.3565], ["N", 0.3333, 0.5, 0.3565], ["N", 0.5, 0.8333, 0.3565], ["N", 0.5, 0.3333, 0.3565], ["N", 0.6667, 0.6667, 0.3565], ["N", 0.8333, 1.0, 0.3565], ["N", 0.6667, 0.1667, 0.3565], ["N", 0.8333, 0.5, 0.3565], ["N", 0.0, 0.8333, 0.3565], ["N", 1.0, 0.3333, 0.3565], ["H", 0.3333, 1.0, 0.3351], ["H", 0.1667, 0.1667, 0.3351], ["H", 0.3333, 0.5, 0.3351], ["H", 0.5, 0.8333, 0.3351], ["H", 0.6667, 0.6667, 0.3351], ["H", 0.6667, 0.1667, 0.3351], ["H", 0.8333, 0.5, 0.3351], ["H", 0.0, 0.8333, 0.3351], ["H", 1.0, 0.3333, 0.3351], ["Ga", 0.0012, 0.5014, 0.0001], ["Ga", 0.1728, 0.8395, 0.9971], ["Ga", 0.9987, 0.0009, 0.0066], ["Ga", 0.1686, 0.3325, 0.9993], ["Ga", 0.3344, 0.6685, 0.9974], ["Ga", 0.3324, 0.1669, 0.0023], ["Ga", 0.502, 0.5031, 0.9996], ["Ga", 0.6665, 0.8315, 0.9985], ["Ga", 0.5001, 0.0056, 0.9989], ["Ga", 0.6627, 0.3286, 0.9979], ["Ga", 0.8282, 0.6647, 0.0062], ["Ga", 0.8336, 0.17, 0.0004], ["N", 0.1665, 0.6711, 0.0123], ["N", 0.3324, 0.0007, 0.0144], ["N", 0.1645, 0.166, 0.0154], ["N", 0.3334, 0.5004, 0.0128], ["N", 0.5019, 0.8373, 0.0117], ["N", 0.5006, 0.3354, 0.0132], ["N", 0.6661, 0.6683, 0.0156], ["N", 0.8311, 0.9993, 0.0135], ["N", 0.6675, 0.1681, 0.0139], ["N", 0.8296, 0.4974, 0.0128], ["N", 0.0, 0.8322, 0.0127], ["N", 0.0033, 0.335, 0.0132], ["Ga", 0.1676, 0.6678, 0.0533], ["Ga", 0.3336, 0.9996, 0.0543], ["Ga", 0.168, 0.1686, 0.0556], ["Ga", 0.3334, 0.5005, 0.0535], ["Ga", 0.4997, 0.8341, 0.053], ["Ga", 0.5011, 0.3345, 0.0539], ["Ga", 0.6648, 0.6668, 0.0555], ["Ga", 0.8308, 0.9996, 0.0547], ["Ga", 0.6658, 0.1664, 0.054], ["Ga", 0.8322, 0.4972, 0.0544], ["Ga", 0.002, 0.833, 0.0551], ["Ga", 0.001, 0.3334, 0.0539], ["N", 0.0, 0.5, 0.0678], ["N", 0.1667, 0.8333, 0.0678], ["N", 0.0, 0.0, 0.0678], ["N", 0.1667, 0.3333, 0.0678], ["N", 0.3333, 0.6667, 0.0678], ["N", 0.3333, 0.1667, 0.0678], ["N", 0.5, 0.5, 0.0678], ["N", 0.6667, 0.8333, 0.0678], ["N", 0.5, 0.0, 0.0678], ["N", 0.6667, 0.3333, 0.0678], ["N", 0.8333, 0.6667, 0.0678], ["N", 0.8333, 0.1667, 0.0678], ["Ga", 0.0, 0.5, 0.1087], ["Ga", 0.1667, 0.8333, 0.1087], ["Ga", 0.0, 0.0, 0.1087], ["Ga", 0.1667, 0.3333, 0.1087], ["Ga", 0.3333, 0.6667, 0.1087], ["Ga", 0.3333, 0.1667, 0.1087], ["Ga", 0.5, 0.5, 0.1087], ["Ga", 0.6667, 0.8333, 0.1087], ["Ga", 0.5, 0.0, 0.1087], ["Ga", 0.6667, 0.3333, 0.1087], ["Ga", 0.8333, 0.6667, 0.1087], ["Ga", 0.8333, 0.1667, 0.1087], ["N", 0.1667, 0.6667, 0.1221], ["N", 0.3333, 1.0, 0.1221], ["N", 0.1667, 0.1667, 0.1221], ["N", 0.3333, 0.5, 0.1221], ["N", 0.5, 0.8333, 0.1221], ["N", 0.5, 0.3333, 0.1221], ["N", 0.6667, 0.6667, 0.1221], ["N", 0.8333, 1.0, 0.1221], ["N", 0.6667, 0.1667, 0.1221], ["N", 0.8333, 0.5, 0.1221], ["N", 0.0, 0.8333, 0.1221], ["N", 1.0, 0.3333, 0.1221], ["Ga", 0.1667, 0.6667, 0.1631], ["Ga", 0.3333, 1.0, 0.1631], ["Ga", 0.1667, 0.1667, 0.1631], ["Ga", 0.3333, 0.5, 0.1631], ["Ga", 0.5, 0.8333, 0.1631], ["Ga", 0.5, 0.3333, 0.1631], ["Ga", 0.6667, 0.6667, 0.1631], ["Ga", 0.8333, 1.0, 0.1631], ["Ga", 0.6667, 0.1667, 0.1631], ["Ga", 0.8333, 0.5, 0.1631], ["Ga", 0.0, 0.8333, 0.1631], ["Ga", 1.0, 0.3333, 0.1631], ["N", 0.0, 0.5, 0.1765], ["N", 0.1667, 0.8333, 0.1765], ["N", 0.0, 0.0, 0.1765], ["N", 0.1667, 0.3333, 0.1765], ["N", 0.3333, 0.6667, 0.1765], ["N", 0.3333, 0.1667, 0.1765], ["N", 0.5, 0.5, 0.1765], ["N", 0.6667, 0.8333, 0.1765], ["N", 0.5, 0.0, 0.1765], ["N", 0.6667, 0.3333, 0.1765], ["N", 0.8333, 0.6667, 0.1765], ["N", 0.8333, 0.1667, 0.1765], ["Ga", 0.0, 0.5, 0.2175], ["Ga", 0.1667, 0.8333, 0.2175], ["Ga", 0.0, 0.0, 0.2175], ["Ga", 0.1667, 0.3333, 0.2175], ["Ga", 0.3333, 0.6667, 0.2175], ["Ga", 0.3333, 0.1667, 0.2175], ["Ga", 0.5, 0.5, 0.2175], ["Ga", 0.6667, 0.8333, 0.2175], ["Ga", 0.5, 0.0, 0.2175], ["Ga", 0.6667, 0.3333, 0.2175], ["Ga", 0.8333, 0.6667, 0.2175], ["Ga", 0.8333, 0.1667, 0.2175], ["N", 0.1667, 0.6667, 0.2309], ["N", 0.3333, 1.0, 0.2309], ["N", 0.1667, 0.1667, 0.2309], ["N", 0.3333, 0.5, 0.2309], ["N", 0.5, 0.8333, 0.2309], ["N", 0.5, 0.3333, 0.2309], ["N", 0.6667, 0.6667, 0.2309], ["N", 0.8333, 1.0, 0.2309], ["N", 0.6667, 0.1667, 0.2309], ["N", 0.8333, 0.5, 0.2309], ["N", 0.0, 0.8333, 0.2309], ["N", 1.0, 0.3333, 0.2309], ["H", 0.3333, 1.0, 0.2522], ["H", 0.1667, 0.1667, 0.2522], ["H", 0.3333, 0.5, 0.2522], ["H", 0.5, 0.8333, 0.2522], ["H", 0.6667, 0.6667, 0.2522], ["H", 0.6667, 0.1667, 0.2522], ["H", 0.8333, 0.5, 0.2522], ["H", 0.0, 0.8333, 0.2522], ["H", 1.0, 0.3333, 0.2522], ["O", 0.8986, 0.6958, 0.8614], ["B", 0.8995, 0.8132, 0.872], ["O", 0.2092, 0.2426, 0.8722], ["O", 0.1588, 0.2849, 0.9621], ["B", 0.2298, 0.5972, 0.9424], ["O", 0.2977, 0.1695, 0.9649], ["B", 0.6111, 0.6649, 0.9499], ["N", 0.0172, 0.5873, 0.6664], ["N", 0.8964, 0.1596, 0.769], ["B", 0.2699, 0.4741, 0.7239], ["O", 0.4593, 0.1641, 0.9254], ["B", 0.3545, 0.0115, 0.6713], ["O", 0.8333, 0.1478, 0.6241], ["O", 0.0047, 0.4164, 0.7858], ["O", 0.813, 0.558, 0.6898], ["N", 0.2844, 0.1925, 0.628], ["B", 0.8148, 0.3189, 0.7101], ["O", 0.5435, 0.5385, 0.9631], ["O", 0.9344, 0.1086, 0.893], ["B", 0.7974, 0.0778, 0.8929], ["N", 0.3564, 0.6829, 0.8808], ["B", 0.092, 0.6847, 0.7649], ["O", 0.5982, 0.4732, 0.7143], ["Ti", 0.283, 0.0179, 0.9345], ["O", 0.8437, 0.7388, 0.6236], ["B", 0.5778, 0.1742, 0.6991], ["B", 0.948, 0.0104, 0.6951], ["B", 0.0835, 0.9132, 0.6773], ["O", 0.4128, 0.9214, 0.6225], ["B", 0.3612, 0.7874, 0.8959], ["N", 0.3223, 0.8728, 0.9069], ["O", 0.3863, 0.4599, 0.7226], ["B", 0.7242, 0.0983, 0.8446], ["B", 0.2738, 0.3186, 0.8037], ["O", 0.1447, 0.6201, 0.7461], ["B", 0.4608, 0.2843, 0.7817], ["O", 0.2887, 0.5998, 0.7128], ["O", 0.5396, 0.5529, 0.6218], ["O", 0.9685, 0.4819, 0.9631], ["O", 0.1403, 0.7554, 0.8711], ["O", 0.3962, 0.7584, 0.7815], ["B", 0.0161, 0.4694, 0.6792], ["B", 0.9881, 0.7971, 0.634], ["N", 0.9729, 0.6859, 0.7562], ["O", 0.3183, 0.9489, 0.817], ["O", 0.5564, 0.7587, 0.6651], ["O", 0.5894, 0.2519, 0.6257], ["O", 0.0577, 0.9844, 0.6974], ["B", 0.2655, 0.6829, 0.7308], ["N", 0.3314, 0.666, 0.9593], ["O", 0.5857, 0.7006, 0.8742], ["B", 0.7061, 0.8004, 0.7415], ["B", 0.7342, 0.0259, 0.6351], ["B", 0.5261, 0.5438, 0.7244], ["O", 0.6041, 0.3908, 0.6654], ["Ti", 0.1805, 0.59, 0.855], ["Ti", 0.695, 0.084, 0.749], ["O", 0.0664, 0.9598, 0.6249], ["Ti", 0.0817, 0.0846, 0.889], ["B", 0.2455, 0.379, 0.8686], ["B", 0.0597, 0.6182, 0.6376], ["O", 0.8106, 0.7941, 0.8937], ["B", 0.4371, 0.8665, 0.7622], ["N", 0.3765, 0.8301, 0.7341], ["B", 0.5329, 0.175, 0.9494], ["O", 0.7123, 0.0374, 0.8699], ["O", 0.6049, 0.659, 0.9212], ["N", 0.841, 0.8282, 0.7507], ["O", 0.9412, 0.0978, 0.7139], ["B", 0.2048, 0.2018, 0.9517], ["O", 0.6372, 0.0124, 0.6536], ["O", 0.3334, 0.3896, 0.661], ["O", 0.8133, 0.1363, 0.9638], ["N", 0.1645, 0.3412, 0.6251], ["O", 0.1615, 0.1243, 0.9275], ["O", 0.6861, 0.7935, 0.9625], ["O", 0.0802, 0.4055, 0.6665], ["B", 0.5624, 0.2702, 0.6522], ["O", 0.7389, 0.0832, 0.9175], ["O", 0.9931, 0.9421, 0.8628], ["O", 0.1651, 0.9517, 0.8994], ["O", 0.606, 0.073, 0.8307], ["O", 0.6373, 0.2949, 0.9605], ["O", 0.3842, 0.4805, 0.87], ["O", 0.7204, 0.8946, 0.6245], ["B", 0.9293, 0.6433, 0.6758], ["O", 0.1502, 0.3775, 0.7355], ["B", 0.1964, 0.0558, 0.6386], ["O", 0.852, 0.1836, 0.8331], ["O", 0.5176, 0.2269, 0.7181], ["O", 0.4853, 0.1429, 0.6706], ["B", 0.6697, 0.5069, 0.6834], ["O", 0.5565, 0.2664, 0.7992], ["O", 0.9113, 0.3111, 0.9272], ["O", 0.2686, 0.6357, 0.8216], ["N", 0.1718, 0.7441, 0.79], ["N", 0.221, 0.9941, 0.6632], ["O", 0.5918, 0.6756, 0.7339], ["O", 0.1468, 0.4176, 0.8636], ["B", 0.5464, 0.3453, 0.7307], ["Ti", 0.9473, 0.0417, 0.7498], ["B", 0.6687, 0.7178, 0.8968], ["O", 0.644, 0.6142, 0.6731], ["O", 0.175, 0.8849, 0.9604], ["B", 0.2602, 0.3049, 0.6388], ["O", 0.4004, 0.3599, 0.7971], ["O", 0.1244, 0.5217, 0.9254], ["O", 0.0712, 0.5076, 0.6235], ["O", 0.0005, 0.5564, 0.8481], ["B", 0.207, 0.861, 0.8913], ["N", 0.9655, 0.7857, 0.6659], ["O", 0.9544, 0.4178, 0.7048], ["B", 0.2041, 0.8794, 0.8001], ["O", 0.347, 0.137, 0.7757], ["O", 0.6985, 0.9204, 0.74], ["N", 0.7909, 0.278, 0.7386], ["Ti", 0.9753, 0.2587, 0.8048], ["Ti", 0.4946, 0.0846, 0.8047], ["Ti", 0.7505, 0.7877, 0.6552], ["N", 0.1434, 0.2702, 0.8106], ["B", 0.4433, 0.6207, 0.8753], ["B", 0.9049, 0.7509, 0.7544], ["B", 0.2048, 0.0639, 0.7749], ["B", 0.2803, 0.7102, 0.7981], ["Ti", 0.4545, 0.5724, 0.6505], ["O", 0.7174, 0.2619, 0.6899], ["O", 0.5619, 0.0452, 0.7126], ["O", 0.1254, 0.0977, 0.7581], ["Ti", 0.4601, 0.8539, 0.6523], ["O", 0.8485, 0.9476, 0.6747], ["O", 0.5259, 0.3671, 0.7572], ["N", 0.5364, 0.0084, 0.7709], ["Ti", 0.9842, 0.3594, 0.7503], ["N", 0.3655, 0.8953, 0.6829], ["O", 0.4716, 0.0441, 0.9627], ["O", 0.3642, 0.6605, 0.63], ["B", 0.4345, 0.9207, 0.7101], ["B", 0.996, 0.4341, 0.9396], ["B", 0.0038, 0.6695, 0.8596], ["O", 0.1325, 0.9419, 0.7896], ["B", 0.8218, 0.179, 0.9374], ["B", 0.1072, 0.4148, 0.6385], ["N", 0.0649, 0.7294, 0.6221]]}, "definitions": "The barrier for holes is the channel's valence edge less the insulator's, and that for electrons is the insulator's conduction edge less the channel's. By our own rule, the glass's valence edge passes over one filled level for every 20 anions, which in oxides usually puts it 0.2 to 0.7 eV under the highest, and with nitrogen can put it further. Its conduction edge passes over up to as many empty levels that are spread over fewer than ten atoms.", "run_times": ["r²SCAN and HSE06 on the channel's crystal (4 atoms): 11 s on 16 vCPUs (Intel Xeon).", "melt, quench and vibrations of the glass with PET-MAD, 6 runs (135 atoms): 2,912 to 3,465 s each on 4 vCPUs (AMD EPYC).", "r²SCAN relaxation of the glass in the DFT code, 6 runs (135 atoms): 243 to 1,146 s each on 16 vCPUs (AMD EPYC, Intel Xeon).", "levels of the glass in the DFT code, once with HSE06 and twice with dielectric-dependent PBE0, 6 runs (135 atoms): 278 to 754 s each on 16 vCPUs (AMD EPYC, Intel Xeon).", "melt and quench of the insulator on the channel with PET-MAD, 10 runs (311 atoms): 881 to 1,618 s each on 16 vCPUs (AMD EPYC, Intel Xeon).", "r²SCAN relaxation of the stack in the DFT code, 10 runs (401 atoms): 342 to 1,033 s each on 16 vCPUs (AMD EPYC, Intel Xeon)."]}